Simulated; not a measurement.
{"formula": "AgNb(AsO4)2", "space_group": "P-3m1", "property": "band gap", "method": {"name": "HSE06, without phonons or spin–orbit coupling, but for the values that name the coupling", "program": "dft", "known_error": "In our tests on 25 oxides of early transition metals to which it gave 2 to 4 eV, HSE06 missed the measured gap, mostly an edge of absorption, by 0.4 eV on average, and was usually too wide."}, "structure": {"cell": {"a": 5.413, "c": 6.581}, "sites": [["Ag", "1a", 0, 0, 0], ["Nb", "1b", 0, 0, 0.5], ["As", "2d", "1/3", "2/3", 0.2162], ["O", "2d", "1/3", "2/3", 0.9692], ["O", "6i", 0.1675, 0.8325, 0.3223]], "relaxed_in": "r²SCAN", "starting_structure": "a calculated one from the Alexandria database"}, "values": {"band_gap_eV": 3.89, "gap_type": "indirect", "valence_top_at": "L", "conduction_bottom_at": "A", "least_direct_gap_eV": 4.08, "least_direct_gap_at": "Γ", "band_gap_with_spin_orbit_eV": 3.81}, "ground_state": {"method": "r²SCAN", "program": "dft", "energy_above_hull_meV_per_atom": 74, "band_gap_eV": 2.75, "magnetic_order": "none"}, "notes_on_the_results": {"notes": ["The gap with spin–orbit coupling is HSE06's, less the 0.08 eV that the coupling takes from the gap in r²SCAN on this structure."]}, "run_times": {"this_property": ["HSE06 single point (12 atoms, 72 k-points): 14 s on 16 vCPUs (AMD EPYC).", "r²SCAN+SOC single point with band energies (12 atoms, 72 k-points, with a search for the band edges over many further k-points): 8 s on 16 vCPUs (AMD EPYC).", "Together these used 5.9 vCPU-minutes.", "Of these, the runs added for a study of the band edges with spin–orbit coupling (methods run: r²SCAN+SOC) used 2.1 vCPU-minutes.", "A calculation may also rest on runs that weren't added for it."]}}